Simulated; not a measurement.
{"formula": "Rb2Mg2S3", "space_group": "C2/m", "property": "effective masses", "method": {"name": "r²SCAN+rVV10 without spin–orbit coupling or phonons, as the bare bands' conductivity masses, averaged over each edge's carriers at 300 K", "program": "The DFT code and BoltzTraP2 26.3.1", "known_error": "In our tests against HSE06 with spin–orbit coupling, r²SCAN's mean masses were 8% off for the electrons of 12 semiconductors and 13% off for the holes of nine, which were mostly too light."}, "notes": ["A carrier's mass is the harmonic mean over directions.", "The distance to the next band is the least at one k-point, among the states within 0.1 eV of the edge.", "Coordinates of k are in the reciprocal axes of the conventional cell.", "The remaining notes are on the crystal's structure and ground state.", "The gap in r²SCAN+rVV10 is typically 20 to 30% too narrow, by our tests."], "structure": {"cell": {"a": 13.656, "b": 4.108, "c": 8.117, "beta": 123.34}, "sites": [["Rb", "4i", 0.4353, 0, 0.6491], ["Mg", "4i", 0.1921, 0, 0.071], ["S", "2a", 0, 0, 0], ["S", "4i", 0.1923, 0, 0.7621]], "relaxed_in": "r²SCAN+rVV10", "starting_structure": "a calculated one from the Alexandria database"}, "values": {"electron_mass_mₑ": 0.34, "electron_masses_by_direction_mₑ": {"at 10° from a": 0.31, "along b": 0.35, "at 10° from the normal to the ab plane": 0.36}, "electron_density_of_states_mass_mₑ": 0.33, "effective_density_of_conduction_states_at_300_K_per_cm3": 4.8e+18, "conduction_bottom_at": "Γ", "distance_to_the_next_conduction_band_eV": 1.44, "hole_mass_mₑ": 2.1, "hole_masses_by_direction_mₑ": {"along b": 0.74, "normal to the bc plane": 15, "along c": 24}, "hole_density_of_states_mass_mₑ": 4.1, "effective_density_of_valence_states_at_300_K_per_cm3": 2.1e+20, "valence_top_at": "zone-boundary point k = (1, 0, −0.5)", "distance_to_the_next_valence_band_eV": 0.41}, "ground_state": {"method": "r²SCAN+rVV10", "program": "dft", "energy_above_hull_meV_per_atom": 12, "magnetic_order": "none"}, "run_times": {"this_property": ["r²SCAN+rVV10 single point with band energies (7 atoms, 48 k-points, bands at 85 k-points): 6 s on 4 vCPUs (AMD EPYC).", "r²SCAN+rVV10 single point with band energies, 4 runs (7 atoms, 48 k-points): from 4 s to 12 s (both of those: bands at 320 k-points) on 16 vCPUs, summing to 30 s.", "BoltzTraP2, band interpolation and Boltzmann transport (7 atoms, 3 bands, 514 irreducible k-points): 5 s on 4 vCPUs (Intel Xeon).", "Together these used 8.7 vCPU-minutes."]}}